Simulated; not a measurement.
{"formula": "YMoN3", "space_group": "Pmc2_1", "property": "relaxed structure and formation energy", "method": {"name": "r²SCAN", "program": "dft", "known_error": "On compounds other than oxides and halides in our tests, it missed measured formation enthalpies by 0.06 eV per atom and volumes by 1.6% on average. Its competing phases and elements may have used any of our builds. Put on one zero, their energies agreed within 0.13 meV per atom in nine of ten, but about one magnetic run in fifty ended in another state."}, "notes": ["A learned potential took the relaxation's first steps, and DFT finished it. No distortion of lower symmetry was looked for, except any that an order of spins or orbitals brings, so the crystal may be unstable against one.", "The hull is built from a list of measured and predicted phases of these elements, in the same method. Most of those were relaxed by a learned potential and then loosely by DFT, which in a few left the potential's cell as it was.", "In our tests the cohesive energies of 22 transition metals missed by 0.4 eV per atom on average, and a compound carries its elements' errors in proportion.", "A label such as N1 counts that element's sites, in the structure's order.", "The formation energy is relative to hcp Y (ferromagnetic in r²SCAN, unlike the real metal; the moments lower that metal by about 40 meV per Y atom), bcc Mo and N₂ molecules.", "The gap in r²SCAN is typically 20 to 30% too narrow, by our tests."], "structure": {"cell": {"a": 3.534, "b": 5.966, "c": 6.175}, "sites": [["Y", "2a", 0, 0.1539, 0], ["Mo", "2b", 0.5, 0.3072, 0.4731], ["N", "2a", 0, 0.2268, 0.3678], ["N", "2b", 0.5, 0.1079, 0.7008], ["N", "2b", 0.5, 0.4169, 0.0822]], "relaxed_in": "r²SCAN", "before_relaxation": {"source": "a calculated one from the Alexandria database", "space_group": "Pmc2_1", "cell": {"a": 3.551, "b": 6.022, "c": 6.252}, "sites": [["Y", "2a", 0, 0.1528, 0], ["Mo", "2b", 0.5, 0.3073, 0.4724], ["N", "2a", 0, 0.2252, 0.366], ["N", "2b", 0.5, 0.1106, 0.7022], ["N", "2b", 0.5, 0.4153, 0.0797]]}}, "values": {"formation_energy_eV_per_atom": -1.081, "energy_above_hull_meV_per_atom": 34, "cohesive_energy_eV_per_atom": 5.9, "band_gap_eV": 1.28, "gap_is_direct": false, "least_direct_gap_eV": 1.86, "density_g_per_cm3": 5.79, "volume_Å3_per_atom": 13.02, "magnetic_order": "none", "dimensions_of_bonding": 3, "is_polar": true, "nearest_neighbours_Å": {"Mo–N": 1.78, "Y–N": 2.31}, "neighbours": {"Y": "8 N at 2.31 to 2.66 Å, 4 Mo (2 at 3.27 and 2 at 3.53 Å) and 4 Y (2 at 3.53 and 2 at 3.59 Å)", "Mo": "5 N (4 at 1.78 to 1.94 and 1 at 2.50 Å), 4 Y (2 at 3.27 and 2 at 3.53 Å) and 2 Mo at 3.53 Å [1 more N at 2.99 Å]", "N1": "2 Mo at 1.94 Å (131° apart) and 2 Y at 2.31 and 2.41 Å", "N2": "1 Mo at 1.84 Å and 4 Y (2 at 2.57 and 2 at 2.66 Å)", "N3": "2 Mo at 1.78 and 2.50 Å and 2 Y at 2.42 Å"}, "lowest_mixture_of_other_formulas": [{"formula": "YMoN2", "space_group": "Pnma", "share_of_atoms": 0.8, "formation_energy_eV_per_atom": -1.312, "structure_is_from": "Alexandria"}, {"formula": "N2", "space_group": "Pa-3", "share_of_atoms": 0.2, "formation_energy_eV_per_atom": -0.016, "structure_is_from": "the Materials Project"}], "energy_above_that_mixture_meV_per_atom": -28}, "notes_on_the_results": {"notes": ["Through its 8 N, Y shares faces with 4 Y, edges with 4 Mo, and corners with 4 Y and 4 Mo. Through its 5 N, Mo shares edges with 4 Y, and corners with 4 Y and 4 Mo (Mo–N–Mo 127 to 131°).", "The crystal lies 34 meV per atom above another structure of this formula, one from the Materials Project in space group C2/c. That structure has a formation energy of −1.115 eV per atom and 15.0 Å³ per atom, and is listed with 20 atoms in its primitive cell. On its own mesh of k-points, that structure's gap is 2.3 eV in r²SCAN.", "No moments survive from a start with parallel spins.", "The band gap is indirect, from the zone-boundary point k = (0, 0.5, 0) to the zone-boundary point k = (0.5, 0.5, 0). The least direct gap lies at the zone-boundary point k = (0, 0.5, 0). Here k is in the reciprocal axes of the conventional cell."]}, "run_times": {"relaxation_and_ground_state": ["The learned potential PET-MAD, first guess at the structure, which DFT may not use (10 atoms): 15 s on 4 vCPUs (AMD EPYC).", "r²SCAN single point, 2 runs (10 atoms): 11 s (72 k-points, spin-polarised) and 20 s (300 k-points) on 4 vCPUs (AMD EPYC).", "r²SCAN relaxation (10 atoms, 72 k-points, 7 steps): 14 s on 4 vCPUs (AMD EPYC).", "r²SCAN single point with band energies, 2 runs (10 atoms, 72 k-points): 10 s (bands at 23 k-points) and 19 s (bands at 111 k-points) on 4 vCPUs (AMD EPYC).", "Together these used 5.9 vCPU-minutes."]}}